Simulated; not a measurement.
{"formula": "MgTi3", "space_group": "P-6m2", "property": "Bader charges", "method": {"name": "r²SCAN, with Bader's analysis of the density", "program": "our DFT code", "known_error": "In our tests on over 100 crystals, our DFT code's and VASP's mean charges of an element differed by 0.01 e in the median, and by about 0.3 e at most, in perchlorates, where our DFT code's match a calculation with all the electrons."}, "notes": ["Sites are numbered by element in the order of the structure's list, and are given only where an element's atoms differ by 0.05 e or more.", "A Bader charge is not an oxidation state: in a salt it's usually smaller, and in an alloy it also counts how the atoms share the space.", "Our own script averages the atoms' charges, and gives any maximum of the density on a bond between two like atoms of a non-metal or metalloid to those atoms.", "Electrons between the atoms, as in an electride, count as an atom's unless the density has a maximum there."], "caution": "The crystal's structure or ground state is in some doubt; see the notes after the results.", "structure": {"cell": {"a": 2.964, "c": 9.699}, "sites": [["Mg", "1a", 0, 0, 0], ["Ti", "1b", 0, 0, 0.5], ["Ti", "2h", "1/3", "2/3", 0.2673]], "relaxed_in": "r²SCAN", "starting_structure": "a calculated one from the Open Quantum Materials Database"}, "values": {"mean_charges_e": {"Mg": 1.21, "Ti": -0.4}, "charges_of_unlike_sites_e": {"Ti1": 0.15, "Ti2": -0.68}, "mean_basin_volumes_Å3": {"Mg": 8.8, "Ti": 21.6}}, "ground_state": {"method": "r²SCAN", "program": "our DFT code", "energy_above_hull_meV_per_atom": 103, "magnetic_order": "antiferromagnetic", "kind_of_order_is_decided_in_this_method": false}, "notes_on_the_results": {"notes": ["The remaining notes are on the crystal's structure and ground state.", "Learned potentials relaxed some other structures of this formula and put them higher, and DFT didn't calculate them, so one may still be lower.", "The magnetic order is undecided, since the lowest states are too close to rank with confidence. DFT often gives a metal weak moments that the real one lacks, so this one's may not be real.", "In its magnetic order, a distortion strains the crystal by up to 1.7% and shifts atoms by up to 0.06 Å, which is averaged out in the structure that is given."]}, "run_times": {"this_property": ["Our DFT code, r²SCAN single point with Bader charges (8 atoms, 2,304 k-points, spin-polarised): 1.9 min on 16 vCPUs (AMD EPYC)."]}}